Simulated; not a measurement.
{"formula": "Ti3SiC2", "space_group": "P6_3/mmc", "property": "electric field gradients and quadrupole couplings", "method": {"name": "r²SCAN", "program": "dft", "known_error": "In our tests on 74 crystals, 83 quadrupole couplings of various elements lay typically 10% from the measured ones, and within 25% four times in five, though small ones can be far off."}, "notes": ["The gradients are for atoms at rest. Vzz is the tensor's principal value of largest size. A coupling is the size of eQVzz/h, for the isotope's tabulated quadrupole moment Q (Stone, IAEA, INDC(NDS)-0833, 2021). A site's number counts its element's sites in the structure's order."], "caution": "Some of these results are doubtful; see the notes after them.", "structure": {"cell": {"a": 3.067, "c": 17.68}, "sites": [["Ti", "2a", 0, 0, 0], ["Ti", "4f", "1/3", "2/3", 0.1349], ["Si", "2b", 0, 0, 0.25], ["C", "4f", "1/3", "2/3", 0.5725]], "relaxed_in": "r²SCAN", "starting_structure": "a measured one from the Crystallography Open Database"}, "values": {"sites": {"Ti1": {"Vzz_1e21_V_per_m2": -0.25, "asymmetry": 0.0, "Vzz_axis": "along c", "isotope": "49Ti", "quadrupole_coupling_size_MHz": 1.47, "highest_NQR_line_MHz": 0.315}, "Ti2": {"Vzz_1e21_V_per_m2": 1.43, "asymmetry": 0.0, "Vzz_axis": "along c", "isotope": "49Ti", "quadrupole_coupling_size_MHz": 8.56, "highest_NQR_line_MHz": 1.83}, "Si": {"Vzz_1e21_V_per_m2": -8.48, "asymmetry": 0.0}, "C": {"Vzz_1e21_V_per_m2": 0.33, "asymmetry": 0.0}}}, "ground_state": {"method": "r²SCAN", "program": "dft", "energy_above_hull_meV_per_atom": 0, "magnetic_order": "none"}, "notes_on_the_results": {"notes": ["At Ti1, a coarser mesh of k-points changes the gradient by 7%.", "At Si and C, a coarser mesh of k-points may change the gradient by up to a quarter, or by 0.04 × 10²¹ V/m² where it is small."]}, "run_times": {"this_property": ["r²SCAN single point with electric field gradients (12 atoms, 1,764 k-points): 8 s on 16 vCPUs (Intel Xeon).", "r²SCAN single point with electric field gradients (12 atoms, 768 k-points): 6 s on 4 vCPUs (AMD EPYC).", "Together these used 2.5 vCPU-minutes."]}}